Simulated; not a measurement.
{"material": "Ga on 6H-SiC(0001)", "family": "contacts to silicon carbide", "design": {"semiconductor": "6H-SiC", "face": "(0001)", "contact": "Ga"}, "name": "Ga on 6H-SiC(0001)", "semiconductor": "6H-SiC", "semiconductor_face": "(0001)", "contact": "Ga", "contact_structure": "α-gallium", "contact_space_group": "Cmce", "spin": "none, so any magnetic order is left out", "terminating_element": null, "segregated_element": null, "method": "Periodic cells of alternating semiconductor and contact, each with two interfaces and its own orientation of the contact, which takes the strain. The learned potential PET-MAD chose each cell's endings and arrangement. Our DFT code then relaxed all but the semiconductor's middle in r²SCAN (PAW, 480 eV). A barrier joins r²SCAN's Fermi level to the bulk's HSE06 band edges through the electrostatic potential in that middle, with spin–orbit coupling in the valence edge. It is the named face's, and the interface energy is the mean of that face's and the opposite one's. The interface energy is against the bulk semiconductor and the strained contact, whose strain energy is the learned potential's, at the chemical potentials given, which are in the middle of any range that is left free, and against the pure element for any added atoms. That with no reservoir has each cell at the potentials that favour it least, of those that the two crystals allow. A relaxation has settled once its forces are under 0.12 eV/Å and the next step promises under 0.03 eV, or once they are under 0.35 eV/Å and two steps have gained under 0.03 eV.", "check_against_measurements": {"summary": "This method failed its comparison with measurements on such contacts. Against 8 published barriers of cleanly laid or reacted contacts on bare 6H-SiC, it was 0.39 eV off (root mean square), and 0.18 eV too high on average. Seven more, on oxygen-covered 3C-SiC, were 0.71 eV too low. Over all 15, the difference between two contacts was 0.51 eV off, which is worse than the 0.41 eV of predicting none, and had the right sign in only 12 of 23 pairs that differ by 0.2 eV or more. Most compounds, and interface energies, are unchecked. The calculated gaps are 0.11 to 0.14 eV under the measured ones in Hara's thesis (Kyoto University). So these values are this method's, and aren't known to be a real contact's.", "properties": {}}, "notes": ["on this polar face the barrier is rough, as the potential's slope in the semiconductor's middle is followed in a straight line to the face", "every interface is clean and at 0 K; the search lets the outer 3 to 4 Å of each crystal mix, which for a reactive metal can take up most or all of the contact, as that may be only 11 Å thick", "the search is short and can miss the lowest arrangement, and the barriers have no image lowering or band bending", "the k-mesh is shifted to leave out the zone's centre, so states at a band's very edge aren't sampled; a negative barrier means that the Fermi level lies in the band, and its size is rough", "VASP supplied the band edges' small steps from the k-mesh to the true extrema, and the spin–orbit shift", "the search could add or remove outer atoms, so the element that meets the contact needn't be the one that usually ends this face"], "caution": "Some of these results are doubtful; see the notes after them.", "electron_barrier_eV": 1.09, "hole_barrier_eV": 1.82, "hse06_band_gap_eV": 2.91, "interface_energy_J_per_m2": 1.48, "interface_energy_with_no_reservoir_J_per_m2": 1.48, "values_are": "means over the cells", "cells_without_a_result": 0, "barrier_standard_error_eV": 0.16, "barrier_standard_error_is": "from the 0.27 eV by which such a contact's cells usually scatter", "chemical_potentials_against_the_elements_eV": {"Si": -0.36, "C": -0.36, "Ga": 0.0}, "cells": [{"contact_face": "(130)", "contact_strains_percent": [3.8, 2.0], "area_angstrom2": 73.8, "formula": "C81Ga53Si81", "electron_barrier_eV": 1.07, "hole_barrier_eV": 1.84, "interface_energy_J_per_m2": 1.47, "rough_electron_barrier_at_the_opposite_face_eV": 2.07, "k_mesh": [4, 4, 1], "largest_force_eV_per_angstrom": 0.061, "relaxation_settled": true, "thickest_mixed_layer_angstrom": 0.0, "contact_atoms": 53, "contact_atoms_over_3.6_angstrom_from_the_semiconductors": 35, "structure_from_the_learned_potential": {"lattice_angstrom": [[9.23, 0.0, 0.0], [-4.615, 7.993, 0.0], [-2.056, -1.128, 36.673]], "species": ["Ga", "Ga", "Ga", "Ga", "Ga", "Ga", "Ga", "Ga", "Ga", "Ga", "Ga", "Ga", "Ga", "Ga", "C", "C", "C", "C", "C", "C", "C", "C", "C", "Si", "Si", "Si", "Si", "Si", "Si", "Si", "Si", "Si", "C", "C", "C", "C", "C", "C", "C", "C", "C", "Si", "Si", "Si", "Si", "Si", "Si", "Si", "Si", "Si", "C", "C", "C", "C", "C", "C", "C", "C", "C", "Si", "Si", "Si", "Si", "Si", "Si", "Si", "Si", "Si", "C", "C", "C", "C", "C", "C", "C", "C", "C", "Si", "Si", "Si", "Si", "Si", "Si", "Si", "Si", "Si", "C", "C", "C", "C", "C", "C", "C", "C", "C", "Si", "Si", "Si", "Si", "Si", "Si", "Si", "Si", "Si", "C", "C", "C", "C", "C", "C", "C", "C", "C", "Si", "Si", "Si", "Si", "Si", "Si", "Si", "Si", "Si", "C", "C", "C", "C", "C", "C", "C", "C", "C", "Si", "Si", "Si", "Si", "Si", "Si", "Si", "Si", "Si", "C", "C", "C", "C", "C", "C", "C", "C", "C", "Si", "Si", "Si", "Si", "Si", "Si", "Si", "Si", "Si", "C", "C", "C", "C", "C", "C", "C", "C", "C", "Si", "Si", "Si", "Si", "Si", "Si", "Si", "Si", "Si", "Ga", "Ga", "Ga", "Ga", "Ga", "Ga", "Ga", "Ga", "Ga", "Ga", "Ga", "Ga", "Ga", "Ga", "Ga", "Ga", "Ga", "Ga", "Ga", "Ga", "Ga", "Ga", "Ga", "Ga", "Ga", "Ga", "Ga", "Ga", "Ga", "Ga", "Ga", "Ga", "Ga", "Ga", "Ga", "Ga", "Ga", "Ga", "Ga"], "cartesian_positions_angstrom": [[0.054, 4.187, -14.801], [2.342, -0.108, -14.386], [2.663, 7.442, -14.245], [4.756, 2.974, -14.217], [-3.209, 5.439, -13.915], [4.442, 6.541, -12.392], [6.517, 3.369, -12.36], [7.88, 1.072, -12.348], [4.297, 0.99, -12.398], [1.403, 1.048, -12.326], [2.771, 3.312, -12.347], [1.362, 6.044, -12.417], [0.057, 3.355, -12.378], [-1.247, 6.016, -12.382], [4.599, 6.236, -10.404], [6.165, 3.546, -10.379], [4.601, 0.89, -10.394], [3.073, 3.553, -10.361], [-1.531, 6.209, -10.378], [1.543, 6.209, -10.383], [7.694, 0.888, -10.329], [1.54, 0.891, -10.31], [-0.001, 3.549, -10.336], [4.618, 4.446, -9.839], [-3.074, 7.101, -9.801], [6.15, 1.773, -9.785], [3.067, 7.107, -9.776], [0.001, 7.102, -9.79], [3.072, 1.78, -9.748], [-1.54, 4.438, -9.764], [1.539, 4.442, -9.763], [-0.002, 1.772, -9.729], [4.616, 4.444, -7.909], [-3.077, 7.098, -7.886], [6.145, 1.773, -7.878], [3.072, 7.102, -7.873], [0.0, 7.107, -7.883], [3.079, 1.777, -7.858], [-1.539, 4.439, -7.867], [1.537, 4.441, -7.864], [-0.002, 1.778, -7.843], [-3.082, 5.326, -7.254], [4.616, 2.673, -7.25], [3.081, 5.326, -7.252], [-1.541, 7.989, -7.248], [4.615, 7.987, -7.244], [6.15, -0.001, -7.246], [7.684, 2.663, -7.239], [-0.002, 5.33, -7.244], [1.538, 2.666, -7.232], [-0.001, -0.002, -5.342], [7.688, 2.663, -5.34], [6.151, 5.328, -5.349], [-1.541, 7.991, -5.346], [1.539, 2.665, -5.336], [-0.003, 5.33, -5.344], [1.537, 7.993, -5.344], [4.616, 2.667, -5.346], [3.077, 5.327, -5.347], [3.076, 7.103, -4.725], [6.151, 1.776, -4.723], [4.615, 4.441, -4.724], [-3.078, 7.103, -4.724], [-0.001, 1.776, -4.724], [-1.541, 4.44, -4.724], [-0.001, 7.105, -4.724], [3.078, 1.775, -4.724], [1.538, 4.442, -4.724], [3.077, 7.105, -2.831], [6.153, 1.776, -2.831], [4.615, 4.441, -2.831], [-3.077, 7.105, -2.831], [0.0, 1.776, -2.831], [-1.538, 4.441, -2.831], [0.0, 7.105, -2.831], [3.077, 1.776, -2.831], [1.538, 4.441, -2.831], [1.538, 6.217, -2.204], [4.615, 0.888, -2.204], [3.077, 3.553, -2.204], [4.615, 6.217, -2.204], [7.692, 0.888, -2.204], [6.153, 3.553, -2.204], [-1.538, 6.217, -2.204], [1.538, 0.888, -2.204], [0.0, 3.553, -2.204], [1.538, 6.217, -0.317], [4.615, 0.888, -0.317], [3.077, 3.553, -0.317], [4.615, 6.217, -0.317], [7.692, 0.888, -0.317], [6.153, 3.553, -0.317], [-1.538, 6.217, -0.317], [1.538, 0.888, -0.317], [0.0, 3.553, -0.317], [0.0, 0.0, 0.314], [7.692, 2.664, 0.314], [6.153, 5.329, 0.314], [-1.538, 7.993, 0.314], [1.538, 2.664, 0.314], [0.0, 5.329, 0.314], [1.538, 7.993, 0.314], [4.615, 2.664, 0.314], [3.077, 5.329, 0.314], [0.0, 0.0, 2.206], [7.692, 2.664, 2.206], [6.153, 5.329, 2.206], [-1.538, 7.993, 2.206], [1.538, 2.664, 2.206], [0.0, 5.329, 2.206], [1.538, 7.993, 2.206], [4.615, 2.664, 2.206], [3.077, 5.329, 2.206], [1.538, 6.217, 2.831], [4.615, 0.888, 2.831], [3.077, 3.553, 2.831], [4.615, 6.217, 2.831], [7.692, 0.888, 2.831], [6.153, 3.553, 2.831], [-1.538, 6.217, 2.831], [1.538, 0.888, 2.831], [0.0, 3.553, 2.831], [1.539, 6.216, 4.726], [4.613, 0.887, 4.722], [3.074, 3.553, 4.723], [4.615, 6.219, 4.721], [7.694, 0.89, 4.721], [6.155, 3.553, 4.721], [-1.54, 6.219, 4.722], [1.538, 0.887, 4.72], [0.001, 3.551, 4.723], [3.077, 7.107, 5.35], [6.153, 1.775, 5.341], [4.614, 4.442, 5.341], [-3.078, 7.107, 5.348], [0.003, 1.774, 5.346], [-1.535, 4.443, 5.343], [-0.001, 7.104, 5.351], [3.073, 1.775, 5.344], [1.536, 4.44, 5.354], [6.152, 1.775, 7.227], [4.609, 4.445, 7.231], [3.07, 1.776, 7.238], [-3.079, 7.108, 7.242], [-0.002, 7.104, 7.246], [3.079, 7.109, 7.246], [-1.531, 4.447, 7.237], [0.006, 1.771, 7.241], [1.539, 4.443, 7.255], [7.694, 2.663, 7.84], [4.612, 2.666, 7.842], [1.536, 7.993, 7.865], [-1.541, 7.992, 7.87], [-3.078, 5.329, 7.851], [3.075, 5.336, 7.876], [1.537, 2.666, 7.878], [0.006, 5.334, 7.887], [4.616, 7.991, 7.886], [1.53, 7.995, 9.76], [7.698, 2.661, 9.724], [-1.548, 7.989, 9.77], [4.603, 2.667, 9.73], [-3.075, 5.326, 9.739], [3.072, 5.343, 9.784], [1.534, 2.668, 9.793], [-4.607, 7.988, 9.806], [0.007, 5.34, 9.819], [6.153, 1.79, 10.336], [4.618, 4.443, 10.361], [3.076, 1.766, 10.385], [-1.545, 4.425, 10.356], [-0.011, 7.135, 10.437], [-3.063, 7.083, 10.422], [3.066, 7.12, 10.437], [-0.013, 1.781, 10.402], [1.55, 4.444, 10.443], [6.035, 1.893, 12.769], [4.752, 4.239, 12.767], [-1.778, 4.329, 12.758], [3.402, 1.957, 12.805], [2.769, 7.448, 12.887], [-2.915, 6.705, 12.91], [0.185, 7.533, 12.922], [1.937, 4.217, 12.932], [-0.299, 1.86, 12.838], [4.724, 7.746, 14.509], [1.394, 2.238, 14.77], [-1.025, 5.978, 14.659], [7.282, 2.795, 14.806], [3.743, 5.282, 14.823], [1.164, 4.928, 15.297], [3.536, 0.742, 15.127], [-2.559, 4.779, 16.437], [-0.727, 1.115, 16.5], [4.374, 3.394, 16.584], [2.194, 6.771, 16.787], [0.598, 3.304, 17.28], [-1.804, 7.282, 17.18], [5.783, 1.136, 16.391], [7.089, 2.716, 18.174], [4.801, 6.588, 17.149], [2.849, 3.049, 18.588], [0.528, 7.255, 18.686], [1.039, 0.876, 18.604], [-1.06, 5.083, 18.662], [6.277, 1.263, 20.086], [4.013, 5.423, 19.329], [3.38, 0.82, 19.966], [1.265, 4.789, 19.892], [-0.301, 1.022, 20.809], [-2.794, 5.124, 20.534], [2.528, 6.93, 20.853], [4.58, 3.128, 20.661], [-1.732, 7.125, 21.879], [0.603, 3.411, 21.998]]}, "structure_relaxed_in_r2scan": {"lattice_angstrom": [[9.23, 0.0, 0.0], [-4.615, 7.993, 0.0], [-2.09, -1.112, 36.649]], "species": ["Ga", "Ga", "Ga", "Ga", "Ga", "Ga", "Ga", "Ga", "Ga", "Ga", "Ga", "Ga", "Ga", "Ga", "C", "C", "C", "C", "C", "C", "C", "C", "C", "Si", "Si", "Si", "Si", "Si", "Si", "Si", "Si", "Si", "C", "C", "C", "C", "C", "C", "C", "C", "C", "Si", "Si", "Si", "Si", "Si", "Si", "Si", "Si", "Si", "C", "C", "C", "C", "C", "C", "C", "C", "C", "Si", "Si", "Si", "Si", "Si", "Si", "Si", "Si", "Si", "C", "C", "C", "C", "C", "C", "C", "C", "C", "Si", "Si", "Si", "Si", "Si", "Si", "Si", "Si", "Si", "C", "C", "C", "C", "C", "C", "C", "C", "C", "Si", "Si", "Si", "Si", "Si", "Si", "Si", "Si", "Si", "C", "C", "C", "C", "C", "C", "C", "C", "C", "Si", "Si", "Si", "Si", "Si", "Si", "Si", "Si", "Si", "C", "C", "C", "C", "C", "C", "C", "C", "C", "Si", "Si", "Si", "Si", "Si", "Si", "Si", "Si", "Si", "C", "C", "C", "C", "C", "C", "C", "C", "C", "Si", "Si", "Si", "Si", "Si", "Si", "Si", "Si", "Si", "C", "C", "C", "C", "C", "C", "C", "C", "C", "Si", "Si", "Si", "Si", "Si", "Si", "Si", "Si", "Si", "Ga", "Ga", "Ga", "Ga", "Ga", "Ga", "Ga", "Ga", "Ga", "Ga", "Ga", "Ga", "Ga", "Ga", "Ga", "Ga", "Ga", "Ga", "Ga", "Ga", "Ga", "Ga", "Ga", "Ga", "Ga", "Ga", "Ga", "Ga", "Ga", "Ga", "Ga", "Ga", "Ga", "Ga", "Ga", "Ga", "Ga", "Ga", "Ga"], "cartesian_positions_angstrom": [[0.178, 4.094, -14.827], [2.401, -0.062, -14.317], [2.702, 7.435, -14.146], [4.764, 2.996, -14.201], [-3.211, 5.448, -13.928], [4.417, 6.465, -12.365], [6.513, 3.404, -12.328], [7.931, 1.091, -12.323], [4.292, 1.049, -12.378], [1.399, 1.113, -12.298], [2.77, 3.368, -12.314], [1.368, 5.947, -12.408], [0.032, 3.396, -12.35], [-1.24, 5.979, -12.379], [4.599, 6.234, -10.394], [6.168, 3.551, -10.365], [4.601, 0.895, -10.394], [3.073, 3.555, -10.345], [-1.533, 6.206, -10.384], [1.543, 6.204, -10.383], [7.696, 0.893, -10.333], [1.538, 0.895, -10.31], [0.002, 3.546, -10.319], [4.619, 4.445, -9.818], [-3.072, 7.106, -9.8], [6.153, 1.778, -9.78], [3.066, 7.11, -9.775], [-0.002, 7.101, -9.797], [3.068, 1.78, -9.736], [-1.536, 4.44, -9.749], [1.54, 4.441, -9.745], [-0.0, 1.772, -9.711], [4.617, 4.445, -7.895], [-3.077, 7.098, -7.885], [6.145, 1.774, -7.875], [3.072, 7.104, -7.873], [0.002, 7.108, -7.886], [3.079, 1.779, -7.851], [-1.538, 4.442, -7.857], [1.538, 4.442, -7.854], [-0.003, 1.777, -7.833], [-3.081, 5.329, -7.248], [4.617, 2.672, -7.245], [3.082, 5.33, -7.247], [-1.54, 7.989, -7.249], [4.615, 7.986, -7.243], [6.151, 0.0, -7.247], [7.684, 2.665, -7.235], [-0.001, 5.333, -7.241], [1.538, 2.666, -7.227], [0.0, -0.003, -5.344], [7.687, 2.664, -5.34], [6.151, 5.33, -5.346], [-1.539, 7.992, -5.348], [1.539, 2.666, -5.335], [-0.001, 5.332, -5.343], [1.537, 7.994, -5.346], [4.615, 2.669, -5.345], [3.078, 5.329, -5.346], [3.076, 7.104, -4.725], [6.151, 1.777, -4.723], [4.615, 4.442, -4.723], [-3.077, 7.104, -4.724], [-0.001, 1.775, -4.723], [-1.54, 4.442, -4.724], [-0.001, 7.106, -4.723], [3.078, 1.776, -4.724], [1.539, 4.443, -4.723], [3.077, 7.105, -2.831], [6.153, 1.776, -2.831], [4.615, 4.441, -2.831], [-3.077, 7.105, -2.831], [0.0, 1.776, -2.831], [-1.538, 4.441, -2.831], [0.0, 7.105, -2.831], [3.077, 1.776, -2.831], [1.538, 4.441, -2.831], [1.538, 6.217, -2.204], [4.615, 0.888, -2.204], [3.077, 3.553, -2.204], [4.615, 6.217, -2.204], [7.692, 0.888, -2.204], [6.153, 3.553, -2.204], [-1.538, 6.217, -2.204], [1.538, 0.888, -2.204], [0.0, 3.553, -2.204], [1.538, 6.217, -0.317], [4.615, 0.888, -0.317], [3.077, 3.553, -0.317], [4.615, 6.217, -0.317], [7.692, 0.888, -0.317], [6.153, 3.553, -0.317], [-1.538, 6.217, -0.317], [1.538, 0.888, -0.317], [0.0, 3.553, -0.317], [0.0, 0.0, 0.314], [7.692, 2.664, 0.314], [6.153, 5.329, 0.314], [-1.538, 7.993, 0.314], [1.538, 2.664, 0.314], [0.0, 5.329, 0.314], [1.538, 7.993, 0.314], [4.615, 2.664, 0.314], [3.077, 5.329, 0.314], [0.0, 0.0, 2.206], [7.692, 2.664, 2.206], [6.153, 5.329, 2.206], [-1.538, 7.993, 2.206], [1.538, 2.664, 2.206], [0.0, 5.329, 2.206], [1.538, 7.993, 2.206], [4.615, 2.664, 2.206], [3.077, 5.329, 2.206], [1.538, 6.217, 2.831], [4.615, 0.888, 2.831], [3.077, 3.553, 2.831], [4.615, 6.217, 2.831], [7.692, 0.888, 2.831], [6.153, 3.553, 2.831], [-1.538, 6.217, 2.831], [1.538, 0.888, 2.831], [0.0, 3.553, 2.831], [1.537, 6.214, 4.726], [4.612, 0.885, 4.724], [3.073, 3.551, 4.724], [4.613, 6.216, 4.723], [7.691, 0.885, 4.724], [6.152, 3.552, 4.725], [-1.541, 6.216, 4.723], [1.537, 0.886, 4.721], [-0.001, 3.55, 4.726], [3.075, 7.103, 5.349], [6.15, 1.773, 5.342], [4.61, 4.44, 5.345], [-3.08, 7.105, 5.343], [-0.0, 1.771, 5.346], [-1.538, 4.441, 5.346], [-0.002, 7.101, 5.347], [3.072, 1.775, 5.344], [1.535, 4.439, 5.35], [6.146, 1.771, 7.23], [4.606, 4.439, 7.238], [3.068, 1.773, 7.238], [-3.083, 7.103, 7.234], [-0.004, 7.098, 7.243], [3.073, 7.101, 7.247], [-1.54, 4.44, 7.242], [-0.002, 1.767, 7.242], [1.533, 4.437, 7.25], [7.686, 2.657, 7.85], [4.608, 2.66, 7.857], [1.533, 7.99, 7.866], [-1.544, 7.988, 7.859], [-3.086, 5.328, 7.856], [3.069, 5.327, 7.88], [1.531, 2.66, 7.872], [-0.001, 5.326, 7.882], [4.612, 7.984, 7.878], [1.53, 7.99, 9.768], [7.687, 2.656, 9.737], [-1.544, 7.987, 9.753], [4.605, 2.657, 9.753], [-3.089, 5.327, 9.746], [3.064, 5.328, 9.79], [1.526, 2.66, 9.783], [-4.617, 7.977, 9.797], [0.0, 5.328, 9.812], [6.154, 1.775, 10.372], [4.608, 4.435, 10.391], [3.066, 1.761, 10.386], [-1.554, 4.427, 10.366], [-0.013, 7.121, 10.411], [-3.062, 7.091, 10.399], [3.062, 7.103, 10.438], [-0.018, 1.771, 10.391], [1.54, 4.429, 10.433], [6.027, 1.914, 12.836], [4.637, 4.181, 12.825], [-2.002, 4.434, 12.707], [3.299, 1.822, 12.808], [2.726, 7.284, 12.915], [-2.727, 7.024, 12.877], [0.079, 7.455, 12.914], [1.905, 4.301, 12.911], [-0.369, 1.729, 12.79], [4.742, 7.711, 14.496], [1.327, 2.306, 14.688], [-1.085, 5.864, 14.762], [7.611, 3.084, 14.792], [3.816, 5.257, 14.969], [1.208, 4.965, 15.339], [3.4, 0.88, 15.336], [-2.844, 5.001, 16.499], [-0.539, 1.149, 16.539], [4.485, 3.162, 16.505], [2.176, 7.02, 16.687], [0.704, 3.393, 17.39], [-1.758, 7.307, 17.323], [5.999, 1.081, 15.374], [7.036, 2.775, 17.842], [4.696, 6.739, 17.491], [3.012, 3.046, 18.555], [0.592, 7.154, 18.672], [1.108, 1.019, 18.7], [-1.06, 5.004, 18.674], [6.368, 1.266, 19.822], [4.065, 5.364, 19.58], [3.465, 0.803, 19.964], [1.286, 4.801, 19.906], [-0.287, 1.007, 20.849], [-2.67, 5.101, 20.642], [2.461, 6.962, 20.851], [4.664, 3.029, 20.698], [-1.692, 7.151, 21.92], [0.65, 3.469, 22.005]]}}, {"contact_face": "(100)", "contact_strains_percent": [5.2, 2.0], "area_angstrom2": 73.8, "formula": "C81Ga50Si81", "electron_barrier_eV": 0.94, "hole_barrier_eV": 1.97, "interface_energy_J_per_m2": 1.56, "rough_electron_barrier_at_the_opposite_face_eV": 1.92, "k_mesh": [4, 4, 1], "largest_force_eV_per_angstrom": 0.094, "relaxation_settled": true, "thickest_mixed_layer_angstrom": 0.0, "contact_atoms": 50, "contact_atoms_over_3.6_angstrom_from_the_semiconductors": 32, "structure_from_the_learned_potential": {"lattice_angstrom": [[9.23, 0.0, 0.0], [-4.615, 7.993, 0.0], [-1.795, -4.129, 35.884]], "species": ["Ga", "Ga", "Ga", "Ga", "Ga", "Ga", "Ga", "Ga", "Ga", "Ga", "Ga", "Ga", "Ga", "Ga", "Ga", "Ga", "C", "C", "C", "C", "C", "C", "C", "C", "C", "Si", "Si", "Si", "Si", "Si", "Si", "Si", "Si", "Si", "C", "C", "C", "C", "C", "C", "C", "C", "C", "Si", "Si", "Si", "Si", "Si", "Si", "Si", "Si", "Si", "C", "C", "C", "C", "C", "C", "C", "C", "C", "Si", "Si", "Si", "Si", "Si", "Si", "Si", "Si", "Si", "C", "C", "C", "C", "C", "C", "C", "C", "C", "Si", "Si", "Si", "Si", "Si", "Si", "Si", "Si", "Si", "C", "C", "C", "C", "C", "C", "C", "C", "C", "Si", "Si", "Si", "Si", "Si", "Si", "Si", "Si", "Si", "C", "C", "C", "C", "C", "C", "C", "C", "C", "Si", "Si", "Si", "Si", "Si", "Si", "Si", "Si", "Si", "C", "C", "C", "C", "C", "C", "C", "C", "C", "Si", "Si", "Si", "Si", "Si", "Si", "Si", "Si", "Si", "C", "C", "C", "C", "C", "C", "C", "C", "C", "Si", "Si", "Si", "Si", "Si", "Si", "Si", "Si", "Si", "C", "C", "C", "C", "C", "C", "C", "C", "C", "Si", "Si", "Si", "Si", "Si", "Si", "Si", "Si", "Si", "Ga", "Ga", "Ga", "Ga", "Ga", "Ga", "Ga", "Ga", "Ga", "Ga", "Ga", "Ga", "Ga", "Ga", "Ga", "Ga", "Ga", "Ga", "Ga", "Ga", "Ga", "Ga", "Ga", "Ga", "Ga", "Ga", "Ga", "Ga", "Ga", "Ga", "Ga", "Ga", "Ga", "Ga"], "cartesian_positions_angstrom": [[5.889, 4.279, -14.993], [3.107, 4.94, -14.556], [1.651, 2.6, -14.154], [5.922, 0.146, -14.198], [-1.734, 2.412, -14.049], [0.069, 5.549, -14.006], [-1.425, 7.935, -14.173], [5.995, 3.767, -12.36], [4.606, 1.353, -12.391], [1.393, 0.67, -12.371], [1.922, 6.24, -12.389], [-1.91, 6.102, -12.364], [-0.092, 3.521, -12.387], [3.293, 3.564, -12.331], [7.949, 0.575, -12.362], [4.644, 6.202, -12.348], [4.612, 0.909, -10.42], [1.54, 0.875, -10.363], [-0.016, 3.544, -10.384], [1.558, 6.215, -10.39], [-1.552, 6.215, -10.378], [6.157, 3.556, -10.349], [7.694, 0.876, -10.37], [3.07, 3.559, -10.338], [4.613, 6.203, -10.306], [-0.001, 7.113, -9.861], [-0.0, 1.766, -9.776], [6.156, 1.771, -9.797], [3.07, 1.773, -9.78], [1.528, 4.441, -9.793], [-1.543, 4.447, -9.766], [4.616, 4.437, -9.733], [-3.078, 7.098, -9.747], [3.081, 7.102, -9.745], [0.004, 7.107, -7.922], [0.0, 1.778, -7.872], [3.075, 1.774, -7.875], [6.155, 1.774, -7.883], [1.534, 4.445, -7.882], [-1.538, 4.44, -7.863], [4.616, 4.433, -7.844], [-3.074, 7.108, -7.854], [3.076, 7.103, -7.858], [0.0, 5.338, -7.253], [-1.528, 7.99, -7.251], [1.537, 2.668, -7.246], [6.148, -0.003, -7.256], [-1.54, 2.661, -7.24], [4.616, 2.655, -7.238], [-0.0, 0.001, -7.236], [-3.076, 5.331, -7.23], [3.074, 5.326, -7.237], [-0.006, -0.0, -5.342], [7.695, 2.664, -5.34], [6.151, 5.33, -5.336], [-1.535, 7.99, -5.35], [1.537, 2.672, -5.346], [-0.001, 5.332, -5.35], [1.533, 7.994, -5.356], [4.612, 2.656, -5.338], [3.074, 5.329, -5.345], [3.071, 7.105, -4.724], [6.155, 1.773, -4.724], [4.611, 4.437, -4.724], [-3.078, 7.11, -4.724], [0.005, 1.774, -4.723], [-1.538, 4.443, -4.724], [0.002, 7.106, -4.724], [3.071, 1.772, -4.725], [1.538, 4.446, -4.723], [3.077, 7.105, -2.831], [6.153, 1.776, -2.831], [4.615, 4.441, -2.831], [-3.077, 7.105, -2.831], [0.0, 1.776, -2.831], [-1.538, 4.441, -2.831], [0.0, 7.105, -2.831], [3.077, 1.776, -2.831], [1.538, 4.441, -2.831], [1.538, 6.217, -2.204], [4.615, 0.888, -2.204], [3.077, 3.553, -2.204], [4.615, 6.217, -2.204], [7.692, 0.888, -2.204], [6.153, 3.553, -2.204], [-1.538, 6.217, -2.204], [1.538, 0.888, -2.204], [0.0, 3.553, -2.204], [1.538, 6.217, -0.317], [4.615, 0.888, -0.317], [3.077, 3.553, -0.317], [4.615, 6.217, -0.317], [7.692, 0.888, -0.317], [6.153, 3.553, -0.317], [-1.538, 6.217, -0.317], [1.538, 0.888, -0.317], [0.0, 3.553, -0.317], [0.0, 0.0, 0.314], [7.692, 2.664, 0.314], [6.153, 5.329, 0.314], [-1.538, 7.993, 0.314], [1.538, 2.664, 0.314], [0.0, 5.329, 0.314], [1.538, 7.993, 0.314], [4.615, 2.664, 0.314], [3.077, 5.329, 0.314], [0.0, 0.0, 2.206], [7.692, 2.664, 2.206], [6.153, 5.329, 2.206], [-1.538, 7.993, 2.206], [1.538, 2.664, 2.206], [0.0, 5.329, 2.206], [1.538, 7.993, 2.206], [4.615, 2.664, 2.206], [3.077, 5.329, 2.206], [1.538, 6.217, 2.831], [4.615, 0.888, 2.831], [3.077, 3.553, 2.831], [4.615, 6.217, 2.831], [7.692, 0.888, 2.831], [6.153, 3.553, 2.831], [-1.538, 6.217, 2.831], [1.538, 0.888, 2.831], [0.0, 3.553, 2.831], [1.54, 6.228, 4.724], [4.619, 0.891, 4.724], [3.078, 3.555, 4.727], [4.614, 6.218, 4.725], [7.687, 0.881, 4.726], [6.154, 3.558, 4.727], [-1.546, 6.216, 4.723], [1.532, 0.892, 4.726], [-0.0, 3.55, 4.727], [3.078, 7.102, 5.359], [6.155, 1.781, 5.346], [4.615, 4.443, 5.352], [-3.08, 7.107, 5.349], [-0.01, 1.775, 5.35], [-1.538, 4.442, 5.349], [-0.006, 7.106, 5.339], [3.077, 1.776, 5.342], [1.538, 4.448, 5.34], [0.004, 7.106, 7.23], [-1.541, 4.441, 7.244], [-3.08, 7.107, 7.239], [3.075, 1.782, 7.236], [6.155, 1.777, 7.245], [4.613, 4.441, 7.255], [-0.006, 1.781, 7.246], [3.075, 7.102, 7.258], [1.546, 4.444, 7.24], [0.001, 5.331, 7.852], [1.537, 7.996, 7.87], [6.153, 5.332, 7.869], [4.615, 2.663, 7.87], [-1.538, 7.996, 7.847], [4.614, 7.996, 7.864], [-1.544, 2.67, 7.88], [1.536, 2.666, 7.862], [3.082, 5.329, 7.89], [0.008, 5.329, 9.742], [4.606, 2.666, 9.778], [1.541, 7.987, 9.774], [4.608, 7.992, 9.76], [6.161, 5.33, 9.771], [-1.543, 7.997, 9.736], [1.528, 2.665, 9.761], [-1.552, 2.673, 9.805], [3.088, 5.328, 9.83], [6.14, 1.77, 10.411], [-0.012, 7.096, 10.366], [-1.519, 4.465, 10.403], [-3.074, 7.108, 10.37], [1.526, 4.439, 10.384], [3.065, 1.775, 10.386], [-0.011, 1.776, 10.392], [4.64, 4.433, 10.437], [3.078, 7.119, 10.422], [1.172, 4.173, 12.798], [5.244, 4.16, 12.889], [2.936, 1.462, 12.813], [-3.162, 7.219, 12.805], [5.929, 1.416, 12.874], [-0.185, 7.277, 12.773], [3.309, 7.33, 12.866], [0.227, 1.554, 12.818], [-1.517, 4.771, 12.914], [3.06, 3.547, 14.334], [2.598, 6.107, 14.988], [5.454, 2.243, 15.32], [-0.265, 3.26, 14.834], [-2.558, 6.775, 15.184], [7.715, 1.024, 14.866], [5.035, 4.893, 15.522], [0.031, 5.942, 14.912], [3.11, 1.211, 15.524], [-0.717, 4.298, 17.283], [1.406, 0.372, 17.45], [5.72, 0.8, 17.556], [3.352, 4.925, 17.568], [-0.683, 7.014, 17.207], [1.682, 3.108, 16.802], [6.088, 3.546, 17.526], [3.575, 7.651, 17.073], [5.043, 2.268, 19.733], [2.797, 6.392, 19.656], [-2.196, 6.885, 19.381], [0.112, 2.813, 19.442], [5.25, 5.088, 19.545], [7.566, 0.978, 19.408], [2.53, 2.026, 19.223], [0.266, 5.568, 19.455]]}, "structure_relaxed_in_r2scan": {"lattice_angstrom": [[9.23, 0.0, 0.0], [-4.615, 7.993, 0.0], [-2.316, -4.665, 35.723]], "species": ["Ga", "Ga", "Ga", "Ga", "Ga", "Ga", "Ga", "Ga", "Ga", "Ga", "Ga", "Ga", "Ga", "Ga", "Ga", "Ga", "C", "C", "C", "C", "C", "C", "C", "C", "C", "Si", "Si", "Si", "Si", "Si", "Si", "Si", "Si", "Si", "C", "C", "C", "C", "C", "C", "C", "C", "C", "Si", "Si", "Si", "Si", "Si", "Si", "Si", "Si", "Si", "C", "C", "C", "C", "C", "C", "C", "C", "C", "Si", "Si", "Si", "Si", "Si", "Si", "Si", "Si", "Si", "C", "C", "C", "C", "C", "C", "C", "C", "C", "Si", "Si", "Si", "Si", "Si", "Si", "Si", "Si", "Si", "C", "C", "C", "C", "C", "C", "C", "C", "C", "Si", "Si", "Si", "Si", "Si", "Si", "Si", "Si", "Si", "C", "C", "C", "C", "C", "C", "C", "C", "C", "Si", "Si", "Si", "Si", "Si", "Si", "Si", "Si", "Si", "C", "C", "C", "C", "C", "C", "C", "C", "C", "Si", "Si", "Si", "Si", "Si", "Si", "Si", "Si", "Si", "C", "C", "C", "C", "C", "C", "C", "C", "C", "Si", "Si", "Si", "Si", "Si", "Si", "Si", "Si", "Si", "C", "C", "C", "C", "C", "C", "C", "C", "C", "Si", "Si", "Si", "Si", "Si", "Si", "Si", "Si", "Si", "Ga", "Ga", "Ga", "Ga", "Ga", "Ga", "Ga", "Ga", "Ga", "Ga", "Ga", "Ga", "Ga", "Ga", "Ga", "Ga", "Ga", "Ga", "Ga", "Ga", "Ga", "Ga", "Ga", "Ga", "Ga", "Ga", "Ga", "Ga", "Ga", "Ga", "Ga", "Ga", "Ga", "Ga"], "cartesian_positions_angstrom": [[6.216, 4.746, -14.658], [3.156, 5.056, -14.667], [1.669, 2.302, -14.055], [6.035, 0.176, -14.104], [-1.492, 2.528, -13.918], [-0.15, 5.627, -14.006], [-1.32, 8.116, -14.096], [5.891, 3.649, -12.342], [4.609, 1.394, -12.352], [1.319, 0.536, -12.345], [1.804, 6.154, -12.376], [-1.945, 6.246, -12.337], [0.178, 3.634, -12.34], [3.119, 3.633, -12.37], [7.89, 0.556, -12.333], [4.598, 6.215, -12.349], [4.608, 0.91, -10.404], [1.525, 0.856, -10.362], [0.002, 3.549, -10.367], [1.547, 6.214, -10.373], [-1.561, 6.213, -10.37], [6.145, 3.558, -10.355], [7.688, 0.866, -10.359], [3.056, 3.554, -10.349], [4.603, 6.191, -10.305], [-0.008, 7.114, -9.841], [-0.005, 1.761, -9.776], [6.156, 1.769, -9.786], [3.056, 1.766, -9.786], [1.533, 4.445, -9.755], [-1.545, 4.441, -9.783], [4.6, 4.432, -9.733], [-3.092, 7.089, -9.726], [3.073, 7.093, -9.732], [-0.006, 7.107, -7.909], [-0.005, 1.772, -7.874], [3.067, 1.77, -7.88], [6.15, 1.772, -7.88], [1.531, 4.441, -7.863], [-1.543, 4.437, -7.878], [4.606, 4.427, -7.846], [-3.084, 7.096, -7.844], [3.07, 7.098, -7.847], [-0.008, 5.334, -7.254], [-1.54, 7.989, -7.25], [1.532, 2.66, -7.245], [6.143, -0.003, -7.25], [-1.543, 2.661, -7.249], [4.608, 2.651, -7.242], [-0.007, -0.001, -7.232], [-3.081, 5.318, -7.234], [3.07, 5.323, -7.229], [-0.004, -0.0, -5.338], [7.688, 2.663, -5.347], [6.15, 5.324, -5.339], [-1.54, 7.991, -5.348], [1.535, 2.662, -5.345], [-0.005, 5.331, -5.35], [1.531, 7.991, -5.348], [4.611, 2.658, -5.343], [3.072, 5.326, -5.336], [3.072, 7.104, -4.723], [6.15, 1.773, -4.724], [4.612, 4.436, -4.722], [-3.079, 7.103, -4.724], [-0.003, 1.776, -4.723], [-1.54, 4.439, -4.724], [-0.004, 7.105, -4.724], [3.074, 1.773, -4.724], [1.533, 4.439, -4.724], [3.077, 7.105, -2.831], [6.153, 1.776, -2.831], [4.615, 4.441, -2.831], [-3.077, 7.105, -2.831], [0.0, 1.776, -2.831], [-1.538, 4.441, -2.831], [0.0, 7.105, -2.831], [3.077, 1.776, -2.831], [1.538, 4.441, -2.831], [1.538, 6.217, -2.204], [4.615, 0.888, -2.204], [3.077, 3.553, -2.204], [4.615, 6.217, -2.204], [7.692, 0.888, -2.204], [6.153, 3.553, -2.204], [-1.538, 6.217, -2.204], [1.538, 0.888, -2.204], [0.0, 3.553, -2.204], [1.538, 6.217, -0.317], [4.615, 0.888, -0.317], [3.077, 3.553, -0.317], [4.615, 6.217, -0.317], [7.692, 0.888, -0.317], [6.153, 3.553, -0.317], [-1.538, 6.217, -0.317], [1.538, 0.888, -0.317], [0.0, 3.553, -0.317], [0.0, 0.0, 0.314], [7.692, 2.664, 0.314], [6.153, 5.329, 0.314], [-1.538, 7.993, 0.314], [1.538, 2.664, 0.314], [0.0, 5.329, 0.314], [1.538, 7.993, 0.314], [4.615, 2.664, 0.314], [3.077, 5.329, 0.314], [0.0, 0.0, 2.206], [7.692, 2.664, 2.206], [6.153, 5.329, 2.206], [-1.538, 7.993, 2.206], [1.538, 2.664, 2.206], [0.0, 5.329, 2.206], [1.538, 7.993, 2.206], [4.615, 2.664, 2.206], [3.077, 5.329, 2.206], [1.538, 6.217, 2.831], [4.615, 0.888, 2.831], [3.077, 3.553, 2.831], [4.615, 6.217, 2.831], [7.692, 0.888, 2.831], [6.153, 3.553, 2.831], [-1.538, 6.217, 2.831], [1.538, 0.888, 2.831], [0.0, 3.553, 2.831], [1.542, 6.224, 4.722], [4.618, 0.897, 4.724], [3.08, 3.56, 4.724], [4.618, 6.222, 4.722], [7.696, 0.894, 4.726], [6.156, 3.559, 4.725], [-1.536, 6.223, 4.723], [1.54, 0.894, 4.727], [0.003, 3.561, 4.728], [3.081, 7.111, 5.347], [6.159, 1.784, 5.347], [4.618, 4.449, 5.348], [-3.075, 7.11, 5.346], [0.003, 1.785, 5.352], [-1.538, 4.448, 5.349], [0.004, 7.113, 5.341], [3.079, 1.786, 5.345], [1.544, 4.45, 5.349], [0.006, 7.118, 7.231], [-1.538, 4.453, 7.245], [-3.075, 7.112, 7.24], [3.079, 1.792, 7.238], [6.163, 1.789, 7.242], [4.62, 4.453, 7.248], [0.004, 1.792, 7.251], [3.085, 7.114, 7.242], [1.546, 4.458, 7.246], [0.0, 5.344, 7.86], [1.547, 8.004, 7.86], [6.156, 5.339, 7.883], [4.624, 2.675, 7.865], [-1.537, 8.005, 7.849], [4.621, 8.007, 7.87], [-1.533, 2.683, 7.883], [1.543, 2.685, 7.873], [3.087, 5.342, 7.882], [0.0, 5.352, 9.754], [4.631, 2.674, 9.762], [1.554, 8.006, 9.756], [4.626, 8.015, 9.769], [6.155, 5.338, 9.808], [-1.537, 8.008, 9.733], [1.546, 2.698, 9.784], [-1.529, 2.695, 9.806], [3.094, 5.347, 9.808], [6.167, 1.784, 10.397], [0.001, 7.128, 10.363], [-1.517, 4.476, 10.433], [-3.064, 7.128, 10.396], [1.53, 4.48, 10.404], [3.088, 1.785, 10.366], [0.012, 1.8, 10.419], [4.623, 4.43, 10.434], [3.093, 7.134, 10.407], [1.436, 4.914, 12.834], [4.856, 3.929, 12.919], [3.159, 1.543, 12.749], [-3.01, 7.321, 12.839], [5.97, 1.503, 12.826], [-0.09, 7.274, 12.768], [2.974, 7.302, 12.866], [0.262, 1.542, 12.815], [-1.685, 4.823, 12.967], [2.593, 3.299, 14.44], [2.508, 6.188, 15.184], [5.599, 2.174, 15.311], [-0.09, 3.294, 14.664], [-2.76, 6.476, 15.135], [7.813, 1.04, 14.794], [4.767, 4.703, 15.4], [-0.042, 5.926, 14.943], [3.408, 0.807, 15.317], [-0.722, 3.994, 17.217], [1.552, 0.188, 17.236], [5.766, 0.634, 17.486], [3.222, 4.651, 17.508], [-0.617, 6.785, 17.292], [1.611, 2.735, 16.739], [6.024, 3.639, 17.405], [3.636, 7.746, 17.061], [5.011, 2.061, 19.535], [2.561, 6.012, 19.577], [-2.38, 6.883, 19.384], [-0.018, 2.619, 19.398], [5.267, 4.934, 19.509], [7.742, 0.532, 19.458], [2.498, 2.291, 19.253], [-0.138, 5.384, 19.502]]}}, {"contact_face": "(001)", "contact_strains_percent": [5.2, 3.3], "area_angstrom2": 73.8, "formula": "C81Ga51Si81", "electron_barrier_eV": 1.25, "hole_barrier_eV": 1.66, "interface_energy_J_per_m2": 1.41, "rough_electron_barrier_at_the_opposite_face_eV": 2.05, "k_mesh": [4, 4, 1], "largest_force_eV_per_angstrom": 0.077, "relaxation_settled": true, "thickest_mixed_layer_angstrom": 0.0, "contact_atoms": 51, "contact_atoms_over_3.6_angstrom_from_the_semiconductors": 33, "structure_from_the_learned_potential": {"lattice_angstrom": [[9.23, 0.0, 0.0], [-4.615, 7.993, 0.0], [-0.975, -0.523, 36.317]], "species": ["Ga", "Ga", "Ga", "Ga", "Ga", "Ga", "Ga", "Ga", "Ga", "Ga", "Ga", "Ga", "Ga", "Ga", "Ga", "Ga", "C", "C", "C", "C", "C", "C", "C", "C", "C", "Si", "Si", "Si", "Si", "Si", "Si", "Si", "Si", "Si", "C", "C", "C", "C", "C", "C", "C", "C", "C", "Si", "Si", "Si", "Si", "Si", "Si", "Si", "Si", "Si", "C", "C", "C", "C", "C", "C", "C", "C", "C", "Si", "Si", "Si", "Si", "Si", "Si", "Si", "Si", "Si", "C", "C", "C", "C", "C", "C", "C", "C", "C", "Si", "Si", "Si", "Si", "Si", "Si", "Si", "Si", "Si", "C", "C", "C", "C", "C", "C", "C", "C", "C", "Si", "Si", "Si", "Si", "Si", "Si", "Si", "Si", "Si", "C", "C", "C", "C", "C", "C", "C", "C", "C", "Si", "Si", "Si", "Si", "Si", "Si", "Si", "Si", "Si", "C", "C", "C", "C", "C", "C", "C", "C", "C", "Si", "Si", "Si", "Si", "Si", "Si", "Si", "Si", "Si", "C", "C", "C", "C", "C", "C", "C", "C", "C", "Si", "Si", "Si", "Si", "Si", "Si", "Si", "Si", "Si", "C", "C", "C", "C", "C", "C", "C", "C", "C", "Si", "Si", "Si", "Si", "Si", "Si", "Si", "Si", "Si", "Ga", "Ga", "Ga", "Ga", "Ga", "Ga", "Ga", "Ga", "Ga", "Ga", "Ga", "Ga", "Ga", "Ga", "Ga", "Ga", "Ga", "Ga", "Ga", "Ga", "Ga", "Ga", "Ga", "Ga", "Ga", "Ga", "Ga", "Ga", "Ga", "Ga", "Ga", "Ga", "Ga", "Ga", "Ga"], "cartesian_positions_angstrom": [[5.106, 1.071, -14.984], [-0.123, 0.905, -14.191], [0.61, 5.271, -14.206], [4.657, 4.537, -14.16], [1.566, 2.827, -14.153], [-1.903, 4.539, -14.266], [-3.154, 6.834, -14.044], [-0.323, 3.34, -12.426], [-1.193, 6.485, -12.378], [1.97, 0.848, -12.376], [7.432, 0.859, -12.296], [4.15, 6.398, -12.386], [3.332, 3.268, -12.356], [4.735, 0.866, -12.392], [6.128, 3.185, -12.358], [1.566, 6.52, -12.312], [-0.017, 3.536, -10.436], [-1.523, 6.222, -10.394], [1.558, 0.89, -10.398], [4.587, 6.237, -10.401], [3.085, 3.545, -10.378], [6.146, 3.548, -10.363], [1.528, 6.22, -10.321], [7.682, 0.881, -10.297], [4.625, 0.887, -10.309], [-3.08, 7.102, -9.823], [1.531, 4.432, -9.831], [-1.542, 4.44, -9.814], [0.004, 1.765, -9.802], [4.612, 4.452, -9.801], [3.086, 1.776, -9.748], [0.002, 7.106, -9.731], [3.062, 7.104, -9.72], [6.152, 1.78, -9.721], [-3.078, 7.106, -7.9], [-1.537, 4.438, -7.898], [1.532, 4.429, -7.898], [0.009, 1.774, -7.889], [4.614, 4.443, -7.888], [3.073, 1.776, -7.858], [3.073, 7.104, -7.838], [-0.004, 7.104, -7.843], [6.153, 1.781, -7.837], [-3.076, 5.33, -7.262], [0.004, -0.001, -7.245], [-1.529, 2.666, -7.246], [-0.002, 5.319, -7.251], [1.534, 2.664, -7.245], [3.071, 5.319, -7.251], [-1.545, 7.991, -7.239], [4.612, 2.67, -7.237], [6.149, 0.002, -7.22], [-0.0, -0.002, -5.344], [7.696, 2.665, -5.344], [6.151, 5.33, -5.355], [-1.542, 7.992, -5.341], [1.537, 2.668, -5.344], [-0.001, 5.324, -5.347], [1.536, 7.995, -5.33], [4.611, 2.668, -5.34], [3.075, 5.323, -5.349], [3.075, 7.1, -4.724], [6.153, 1.78, -4.722], [4.615, 4.442, -4.724], [-3.078, 7.104, -4.723], [0.002, 1.775, -4.723], [-1.541, 4.441, -4.726], [-0.001, 7.102, -4.722], [3.074, 1.777, -4.723], [1.538, 4.442, -4.722], [3.077, 7.105, -2.831], [6.153, 1.776, -2.831], [4.615, 4.441, -2.831], [-3.077, 7.105, -2.831], [0.0, 1.776, -2.831], [-1.538, 4.441, -2.831], [0.0, 7.105, -2.831], [3.077, 1.776, -2.831], [1.538, 4.441, -2.831], [1.538, 6.217, -2.204], [4.615, 0.888, -2.204], [3.077, 3.553, -2.204], [4.615, 6.217, -2.204], [7.692, 0.888, -2.204], [6.153, 3.553, -2.204], [-1.538, 6.217, -2.204], [1.538, 0.888, -2.204], [0.0, 3.553, -2.204], [1.538, 6.217, -0.317], [4.615, 0.888, -0.317], [3.077, 3.553, -0.317], [4.615, 6.217, -0.317], [7.692, 0.888, -0.317], [6.153, 3.553, -0.317], [-1.538, 6.217, -0.317], [1.538, 0.888, -0.317], [0.0, 3.553, -0.317], [0.0, 0.0, 0.314], [7.692, 2.664, 0.314], [6.153, 5.329, 0.314], [-1.538, 7.993, 0.314], [1.538, 2.664, 0.314], [0.0, 5.329, 0.314], [1.538, 7.993, 0.314], [4.615, 2.664, 0.314], [3.077, 5.329, 0.314], [0.0, 0.0, 2.206], [7.692, 2.664, 2.206], [6.153, 5.329, 2.206], [-1.538, 7.993, 2.206], [1.538, 2.664, 2.206], [0.0, 5.329, 2.206], [1.538, 7.993, 2.206], [4.615, 2.664, 2.206], [3.077, 5.329, 2.206], [1.538, 6.217, 2.831], [4.615, 0.888, 2.831], [3.077, 3.553, 2.831], [4.615, 6.217, 2.831], [7.692, 0.888, 2.831], [6.153, 3.553, 2.831], [-1.538, 6.217, 2.831], [1.538, 0.888, 2.831], [0.0, 3.553, 2.831], [1.538, 6.219, 4.721], [4.615, 0.889, 4.722], [3.077, 3.549, 4.726], [4.619, 6.219, 4.724], [7.695, 0.883, 4.721], [6.151, 3.556, 4.725], [-1.54, 6.213, 4.719], [1.535, 0.886, 4.721], [-0.001, 3.556, 4.722], [3.077, 7.099, 5.348], [6.154, 1.776, 5.338], [4.611, 4.443, 5.354], [-3.07, 7.104, 5.348], [-0.0, 1.78, 5.341], [-1.539, 4.442, 5.35], [-0.003, 7.104, 5.345], [3.075, 1.771, 5.348], [1.54, 4.444, 5.345], [0.004, 1.778, 7.224], [3.082, 1.771, 7.245], [6.147, 1.776, 7.228], [-3.066, 7.105, 7.239], [3.076, 7.099, 7.24], [-1.535, 4.449, 7.246], [0.0, 7.108, 7.239], [1.537, 4.443, 7.241], [4.615, 4.438, 7.257], [4.62, 7.991, 7.843], [7.687, 2.664, 7.84], [1.543, 2.664, 7.856], [4.616, 2.661, 7.884], [1.539, 7.996, 7.853], [-1.53, 7.991, 7.882], [-3.078, 5.331, 7.882], [3.075, 5.324, 7.885], [0.004, 5.339, 7.873], [4.624, 7.986, 9.717], [7.688, 2.674, 9.723], [1.539, 2.66, 9.746], [4.613, 2.658, 9.8], [1.544, 7.994, 9.74], [-1.521, 7.986, 9.798], [-3.078, 5.331, 9.797], [3.072, 5.321, 9.814], [0.004, 5.342, 9.777], [-0.011, 1.767, 10.331], [6.172, 1.766, 10.378], [3.064, 1.77, 10.413], [-3.079, 7.119, 10.413], [3.088, 7.126, 10.373], [4.619, 4.436, 10.45], [-1.527, 4.44, 10.382], [1.518, 4.423, 10.41], [0.032, 7.113, 10.434], [-0.122, 1.729, 12.748], [4.826, 4.015, 12.947], [-3.397, 7.384, 12.83], [3.235, 7.429, 12.762], [-1.484, 4.053, 12.78], [1.224, 4.02, 12.84], [6.359, 1.829, 12.856], [2.626, 1.838, 12.888], [0.478, 7.472, 12.929], [-2.733, 5.499, 14.504], [2.239, 5.793, 14.33], [3.172, -0.104, 14.572], [-0.198, 4.646, 15.055], [6.817, 1.135, 15.296], [4.225, 4.574, 15.454], [7.025, 3.506, 16.523], [3.49, 7.088, 16.333], [2.576, 2.453, 15.453], [0.679, 6.873, 16.097], [-3.147, 6.862, 16.743], [0.334, 2.613, 16.654], [1.958, 6.534, 18.422], [4.599, 2.912, 17.443], [-2.137, 5.162, 18.519], [-0.672, 0.835, 18.336], [1.799, 3.937, 18.313], [3.704, 0.56, 17.116], [2.518, -0.141, 19.24], [-0.289, 3.216, 19.718], [6.477, 0.417, 20.208], [3.999, 4.547, 19.497], [6.237, 2.921, 19.688], [4.818, 6.934, 19.851], [2.471, 2.373, 20.398], [-0.15, 6.158, 20.012]]}, "structure_relaxed_in_r2scan": {"lattice_angstrom": [[9.23, 0.0, 0.0], [-4.615, 7.993, 0.0], [-0.903, -0.487, 36.46]], "species": ["Ga", "Ga", "Ga", "Ga", "Ga", "Ga", "Ga", "Ga", "Ga", "Ga", "Ga", "Ga", "Ga", "Ga", "Ga", "Ga", "C", "C", "C", "C", "C", "C", "C", "C", "C", "Si", "Si", "Si", "Si", "Si", "Si", "Si", "Si", "Si", "C", "C", "C", "C", "C", "C", "C", "C", "C", "Si", "Si", "Si", "Si", "Si", "Si", "Si", "Si", "Si", "C", "C", "C", "C", "C", "C", "C", "C", "C", "Si", "Si", "Si", "Si", "Si", "Si", "Si", "Si", "Si", "C", "C", "C", "C", "C", "C", "C", "C", "C", "Si", "Si", "Si", "Si", "Si", "Si", "Si", "Si", "Si", "C", "C", "C", "C", "C", "C", "C", "C", "C", "Si", "Si", "Si", "Si", "Si", "Si", "Si", "Si", "Si", "C", "C", "C", "C", "C", "C", "C", "C", "C", "Si", "Si", "Si", "Si", "Si", "Si", "Si", "Si", "Si", "C", "C", "C", "C", "C", "C", "C", "C", "C", "Si", "Si", "Si", "Si", "Si", "Si", "Si", "Si", "Si", "C", "C", "C", "C", "C", "C", "C", "C", "C", "Si", "Si", "Si", "Si", "Si", "Si", "Si", "Si", "Si", "C", "C", "C", "C", "C", "C", "C", "C", "C", "Si", "Si", "Si", "Si", "Si", "Si", "Si", "Si", "Si", "Ga", "Ga", "Ga", "Ga", "Ga", "Ga", "Ga", "Ga", "Ga", "Ga", "Ga", "Ga", "Ga", "Ga", "Ga", "Ga", "Ga", "Ga", "Ga", "Ga", "Ga", "Ga", "Ga", "Ga", "Ga", "Ga", "Ga", "Ga", "Ga", "Ga", "Ga", "Ga", "Ga", "Ga", "Ga"], "cartesian_positions_angstrom": [[5.024, 1.091, -15.078], [-0.155, 1.028, -14.165], [0.565, 5.242, -14.173], [4.671, 4.531, -14.23], [1.641, 2.852, -14.051], [-1.919, 4.62, -14.092], [-3.217, 6.904, -14.101], [-0.336, 3.329, -12.387], [-1.226, 6.495, -12.368], [1.946, 0.861, -12.379], [7.444, 0.885, -12.28], [4.164, 6.342, -12.375], [3.355, 3.33, -12.318], [4.754, 0.871, -12.363], [6.111, 3.221, -12.318], [1.552, 6.541, -12.316], [-0.016, 3.533, -10.416], [-1.517, 6.221, -10.391], [1.562, 0.89, -10.4], [4.594, 6.229, -10.394], [3.089, 3.541, -10.361], [6.143, 3.544, -10.338], [1.534, 6.223, -10.334], [7.684, 0.88, -10.297], [4.63, 0.886, -10.304], [-3.075, 7.101, -9.817], [1.534, 4.434, -9.826], [-1.542, 4.44, -9.798], [0.004, 1.762, -9.79], [4.612, 4.448, -9.776], [3.09, 1.773, -9.741], [0.008, 7.104, -9.728], [3.067, 7.106, -9.721], [6.157, 1.775, -9.705], [-3.077, 7.103, -7.899], [-1.534, 4.439, -7.889], [1.534, 4.431, -7.9], [0.01, 1.774, -7.883], [4.614, 4.446, -7.874], [3.078, 1.774, -7.855], [3.076, 7.101, -7.841], [0.0, 7.104, -7.844], [6.152, 1.779, -7.828], [-3.074, 5.33, -7.255], [0.006, -0.001, -7.246], [-1.529, 2.666, -7.242], [0.002, 5.321, -7.249], [1.538, 2.665, -7.246], [3.07, 5.321, -7.245], [-1.544, 7.989, -7.24], [4.613, 2.671, -7.23], [6.154, -0.001, -7.219], [0.004, 0.0, -5.346], [7.696, 2.666, -5.343], [6.155, 5.329, -5.351], [-1.542, 7.992, -5.344], [1.538, 2.666, -5.346], [0.002, 5.326, -5.348], [1.537, 7.991, -5.331], [4.613, 2.668, -5.337], [3.072, 5.325, -5.345], [3.079, 7.103, -4.722], [6.154, 1.777, -4.721], [4.614, 4.443, -4.723], [-3.076, 7.103, -4.722], [0.003, 1.777, -4.723], [-1.536, 4.442, -4.724], [-0.003, 7.102, -4.722], [3.075, 1.776, -4.722], [1.537, 4.438, -4.721], [3.077, 7.105, -2.831], [6.153, 1.776, -2.831], [4.615, 4.441, -2.831], [-3.077, 7.105, -2.831], [0.0, 1.776, -2.831], [-1.538, 4.441, -2.831], [0.0, 7.105, -2.831], [3.077, 1.776, -2.831], [1.538, 4.441, -2.831], [1.538, 6.217, -2.204], [4.615, 0.888, -2.204], [3.077, 3.553, -2.204], [4.615, 6.217, -2.204], [7.692, 0.888, -2.204], [6.153, 3.553, -2.204], [-1.538, 6.217, -2.204], [1.538, 0.888, -2.204], [0.0, 3.553, -2.204], [1.538, 6.217, -0.317], [4.615, 0.888, -0.317], [3.077, 3.553, -0.317], [4.615, 6.217, -0.317], [7.692, 0.888, -0.317], [6.153, 3.553, -0.317], [-1.538, 6.217, -0.317], [1.538, 0.888, -0.317], [0.0, 3.553, -0.317], [0.0, 0.0, 0.314], [7.692, 2.664, 0.314], [6.153, 5.329, 0.314], [-1.538, 7.993, 0.314], [1.538, 2.664, 0.314], [0.0, 5.329, 0.314], [1.538, 7.993, 0.314], [4.615, 2.664, 0.314], [3.077, 5.329, 0.314], [0.0, 0.0, 2.206], [7.692, 2.664, 2.206], [6.153, 5.329, 2.206], [-1.538, 7.993, 2.206], [1.538, 2.664, 2.206], [0.0, 5.329, 2.206], [1.538, 7.993, 2.206], [4.615, 2.664, 2.206], [3.077, 5.329, 2.206], [1.538, 6.217, 2.831], [4.615, 0.888, 2.831], [3.077, 3.553, 2.831], [4.615, 6.217, 2.831], [7.692, 0.888, 2.831], [6.153, 3.553, 2.831], [-1.538, 6.217, 2.831], [1.538, 0.888, 2.831], [0.0, 3.553, 2.831], [1.54, 6.215, 4.721], [4.618, 0.886, 4.72], [3.08, 3.55, 4.726], [4.619, 6.213, 4.724], [7.693, 0.885, 4.721], [6.156, 3.552, 4.723], [-1.534, 6.216, 4.719], [1.542, 0.886, 4.722], [0.004, 3.552, 4.722], [3.079, 7.099, 5.344], [6.154, 1.775, 5.342], [4.619, 4.437, 5.351], [-3.07, 7.102, 5.343], [0.002, 1.774, 5.339], [-1.534, 4.442, 5.345], [0.002, 7.103, 5.343], [3.081, 1.772, 5.346], [1.542, 4.441, 5.347], [0.004, 1.774, 7.225], [3.081, 1.769, 7.242], [6.154, 1.776, 7.23], [-3.064, 7.1, 7.234], [3.082, 7.094, 7.235], [-1.531, 4.443, 7.239], [0.005, 7.103, 7.236], [1.546, 4.441, 7.243], [4.621, 4.433, 7.253], [4.623, 7.988, 7.843], [7.693, 2.661, 7.849], [1.542, 2.662, 7.857], [4.618, 2.654, 7.877], [1.546, 7.993, 7.851], [-1.53, 7.987, 7.876], [-3.07, 5.328, 7.872], [3.084, 5.321, 7.884], [0.009, 5.331, 7.87], [4.625, 7.984, 9.72], [7.689, 2.663, 9.74], [1.54, 2.662, 9.749], [4.616, 2.646, 9.796], [1.552, 7.994, 9.736], [-1.522, 7.983, 9.794], [-3.068, 5.325, 9.781], [3.089, 5.314, 9.811], [0.014, 5.336, 9.78], [-0.003, 1.764, 10.351], [6.169, 1.759, 10.393], [3.061, 1.769, 10.407], [-3.08, 7.106, 10.399], [3.089, 7.114, 10.381], [4.635, 4.423, 10.424], [-1.522, 4.436, 10.382], [1.536, 4.428, 10.411], [0.039, 7.113, 10.416], [-0.141, 1.748, 12.777], [4.955, 4.047, 12.839], [-3.409, 7.387, 12.802], [3.196, 7.438, 12.764], [-1.472, 4.057, 12.77], [1.283, 4.072, 12.86], [6.378, 1.789, 12.933], [2.595, 1.756, 12.835], [0.447, 7.408, 12.868], [-2.767, 5.516, 14.453], [2.11, 5.941, 14.417], [3.21, -0.13, 14.507], [-0.235, 4.766, 14.998], [6.361, 1.377, 15.487], [4.043, 4.53, 15.171], [6.982, 3.809, 16.568], [3.315, 7.304, 16.319], [2.446, 2.383, 15.301], [0.763, 6.606, 16.618], [-3.321, 6.665, 16.721], [0.331, 2.858, 16.715], [2.37, 6.68, 18.78], [4.487, 2.914, 17.113], [-2.242, 5.201, 18.72], [-0.254, 0.836, 18.326], [1.29, 4.272, 18.597], [3.683, 0.462, 16.945], [2.561, 0.041, 19.182], [-0.448, 2.916, 20.087], [6.528, 0.588, 20.382], [3.856, 4.376, 19.173], [6.076, 3.106, 20.056], [5.04, 6.675, 19.872], [2.447, 2.498, 20.53], [-0.14, 6.146, 20.13]]}}], "notes_on_the_results": {"notes": ["in cell 3 the thin contact has sheared, changed its structure or lost its order, as most atoms in its middle have left its crystal's sites, and the interface energy includes what that gained"]}, "run_times": ["structure search with the learned potential PET-MAD, 3 runs (212 to 215 atoms): 955 to 1,317 s each on 16 vCPUs (AMD EPYC).", "r²SCAN relaxation in our DFT code, 3 runs (212 to 215 atoms): 335 to 701 s each on 16 vCPUs (AMD EPYC, Intel Xeon).", "r²SCAN single point in our DFT code (215 atoms): 955 s on 16 vCPUs (AMD EPYC).", "r²SCAN single point in our DFT code, 2 runs (212 to 213 atoms): 208 to 271 s each on 16 vCPUs (AMD EPYC, Intel Xeon)."]}